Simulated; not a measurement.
{"formula": "Ba7Pd(BO3)6", "space_group": "R-3", "property": "Seebeck coefficient against doping and temperature", "of": {"carriers": "holes"}, "method": {"name": "Boltzmann equation at a constant relaxation time, on r²SCAN's bands with spin–orbit coupling", "program": "The DFT code and BoltzTraP2 26.3.1", "known_error": "In our only tests with gaps over 1 eV in r²SCAN, on three oxides and TiCoSb, whose gaps reach 2.2 eV, it fell short of all 14 measured coefficients, typically by a third."}, "notes": ["BoltzTraP2 interpolated the bands from 42 k-points that symmetry leaves distinct, and misses further points near the edges by about 2 meV.", "Each mass is that of one parabolic band with as many holes and the same conductivity or Seebeck coefficient.", "The values without an axis are for grains of all orientations side by side.", "While one sign of carrier conducts, the coefficient depends on how the relaxation time changes with energy, and not on its length. The second set of values has scattering in proportion to the density of states, which in doped crystals missed measurements by more, nearly always falling short, and sometimes had the wrong sign.", "Doping only moves the Fermi level in the static crystal's bands, which is crude at 10²¹ per cm³. Phonon drag and polarons are left out, and whether the crystal can be so doped or so heated isn't calculated.", "The remaining notes are on the crystal's structure and ground state.", "In our tests on compounds of Rh, Ir, Pd, Pt or Au with oxygen or a halogen, the gap in r²SCAN was typically 30 to 50% narrower than HSE06's, which may itself be too wide."], "caution": "Some of these results are doubtful; see the notes after them.", "values": {"net_doping_per_cm3": [1e+18, 1e+19, 1e+20, 1e+21], "seebeck_coefficient_microvolt_per_K": {"300 K": [749, 550, 351, 149], "600 K": [792, 594, 395, 195], "900 K": [824, 625, 427, 228]}, "seebeck_coefficient_with_scattering_by_density_of_states_microvolt_per_K": {"300 K": [762, 564, 366, 171], "600 K": [798, 599, 401, 198], "900 K": [824, 625, 427, 226]}, "seebeck_coefficient_by_axis_microvolt_per_K": {"a": {"300 K": [752, 553, 355, 156], "600 K": [800, 602, 403, 204], "900 K": [830, 632, 433, 234]}, "c": {"300 K": [745, 547, 347, 140], "600 K": [782, 584, 385, 183], "900 K": [815, 616, 418, 219]}}, "conductivity_over_relaxation_time_1e18_per_ohm_m_s": {"300 K": [0.0028, 0.028, 0.28, 2.5], "600 K": [0.0018, 0.018, 0.18, 1.6], "900 K": [0.0013, 0.013, 0.12, 1.1]}, "conductivity_over_relaxation_time_by_axis_1e18_per_ohm_m_s": {"a": {"300 K": [0.0023, 0.023, 0.22, 2.0], "600 K": [0.0015, 0.015, 0.15, 1.4], "900 K": [0.0011, 0.011, 0.11, 1.0]}, "c": {"300 K": [0.004, 0.04, 0.39, 3.5], "600 K": [0.0024, 0.024, 0.23, 2.1], "900 K": [0.0016, 0.016, 0.16, 1.4]}}, "undoped_seebeck_coefficient_microvolt_per_K": {"900 K": 1043}, "undoped_seebeck_coefficient_with_scattering_by_density_of_states_microvolt_per_K": {"900 K": 1134}, "undoped_seebeck_coefficient_by_axis_microvolt_per_K": {"a": {"900 K": 1030}, "c": {"900 K": 1063}}, "undoped_conductivity_over_relaxation_time_1e18_per_ohm_m_s": {"900 K": 2.2e-05}, "undoped_conductivity_over_relaxation_time_by_axis_1e18_per_ohm_m_s": {"a": {"900 K": 1.9e-05}, "c": {"900 K": 2.7e-05}}, "undoped_carriers_of_each_sign_per_cm3": {"900 K": 1.6e+16}, "fermi_level_below_the_valence_band_top_eV": {"300 K": [-0.18, -0.12, -0.06, 0.0], "600 K": [-0.41, -0.29, -0.17, -0.04], "900 K": [-0.65, -0.47, -0.29, -0.1]}, "conductivity_mass_in_electron_masses": {"300 K": [10, 10, 10, 11], "600 K": [16, 16, 16, 17], "900 K": [23, 23, 23, 25]}, "seebeck_mass_in_electron_masses": {"300 K": [7.2, 7.2, 7.1, 6.0], "600 K": [5.1, 5.1, 5.0, 4.6], "900 K": [4.3, 4.3, 4.3, 4.1]}, "highest_power_factor_over_relaxation_time_1e10_W_per_m_K2_s": {"300 K": 5.9, "600 K": 6.1, "900 K": 6.0}, "doping_at_that_power_factor_per_cm3": {"300 K": 6e+20, "600 K": 1e+21, "900 K": 1e+21}, "seebeck_coefficient_at_that_power_factor_microvolt_per_K": {"300 K": 194, "600 K": 195, "900 K": 228}, "gap_of_these_bands_eV": 1.96}, "structure": {"cell": {"a": 13.068, "c": 9.537}, "sites": [["Ba", "3a", 0, 0, 0], ["Ba", "18f", 0.0365, 0.4678, 0.2994], ["Pd", "3b", 0, 0, 0.5], ["B", "18f", 0.057, 0.1881, 0.2545], ["O", "18f", 0.0096, 0.254, 0.2056], ["O", "18f", 0.0278, 0.1485, 0.3949], ["O", "18f", 0.0345, 0.866, 0.179]], "relaxed_in": "r²SCAN", "starting_structure": "a guess, made by putting other elements into another crystal's structure, and relaxing or resizing it with learned potentials"}, "ground_state": {"method": "r²SCAN", "program": "dft", "energy_above_hull_meV_per_atom": 0, "magnetic_order": "none"}, "notes_on_the_results": {"notes": ["The holes are so heavy that they may hop rather than move in bands, which the calculation assumes.", "The bands have a gap of 1.96 eV, against a gap of 1.97 eV without spin–orbit coupling.", "Within 0.3 eV of their top, the valence bands have maxima at a point near k = (0.02, 0.46, 0.13) (one valley), at the zone-boundary point k = (0, 1, 0.5) (one valley, 0.04 eV lower), at Γ (one valley, shared by 2 bands, 0.10 eV lower), at the zone-boundary point k = (0.5, 0, 0.5) (one valley, 0.18 eV lower) and further off at other points. Here k is in the reciprocal axes of the conventional cell. Valleys with a barrier of under 15 meV between them count as one.", "The undoped values hang on the gap, and the coefficient above all on the assumption that electrons and holes have the same relaxation time. At 900 K they hold only for a perfect crystal, since a real one's defects can outnumber so few carriers. At 900 K the coefficient can be tens of μV/K off, since the sums count no state over 18 kT from the Fermi level. At 300 and 600 K the gap is too wide for the sums to give them.", "The highest power factor is sought among the dopings of 10¹⁷ to 10²¹ per cm³ that give the coefficient the carriers' own sign, and leave the Fermi level within 0.5 eV of the gap. At 600 and 900 K it is still rising at one of those limits."]}, "run_times": {"this_property": ["r²SCAN+SOC single point with band energies, 2 runs (32 atoms, 3×3×3 k-mesh): 26 s (bands at 19 k-points) and 60 s (bands at 59 k-points) on 16 vCPUs (Intel Xeon).", "BoltzTraP2, band interpolation and Boltzmann transport (32 atoms, 22 bands, 42 irreducible k-points): 3 s on 4 vCPUs (AMD EPYC).", "BoltzTraP2, band interpolation and search for valleys (32 atoms, 22 bands, 42 irreducible k-points): 1 s on 4 vCPUs (AMD EPYC).", "Together these used 23 vCPU-minutes."]}}